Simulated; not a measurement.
{"formula": "C4H10CdCl4F6N2", "space_group": "C2/c", "property": "electric field gradients and quadrupole couplings", "method": {"name": "r²SCAN+rVV10", "program": "dft", "known_error": "In our tests on 74 crystals, 83 quadrupole couplings of various elements lay typically 10% from the measured ones, and within 25% four times in five, though small ones can be far off."}, "notes": ["The gradients are for atoms at rest. Vzz is the tensor's principal value of largest size. A coupling is the size of eQVzz/h, for the isotope's tabulated quadrupole moment Q (Stone, IAEA, INDC(NDS)-0833, 2021). A site's number counts its element's sites in the structure's order.", "Our tests had no ²H, and no ¹⁴N in a molecule. Where water or a CH₃, NH₃ or NH₄ group turns, a measured coupling is an average, and can be far smaller.", "The remaining notes are on the crystal's structure and ground state.", "The gap in r²SCAN+rVV10 is typically 20 to 30% too narrow, by our tests."], "values": {"sites": {"N": {"Vzz_1e21_V_per_m2": 2.82, "asymmetry": 0.24, "isotope": "14N", "quadrupole_coupling_size_MHz": 1.39, "highest_NQR_line_MHz": 1.13}, "H1": {"Vzz_1e21_V_per_m2": 2.62, "asymmetry": 0.08, "isotope": "2H", "quadrupole_coupling_size_MHz": 0.181, "highest_NQR_line_MHz": 0.139}, "H2": {"Vzz_1e21_V_per_m2": 2.6, "asymmetry": 0.07, "isotope": "2H", "quadrupole_coupling_size_MHz": 0.18, "highest_NQR_line_MHz": 0.138}, "H3": {"Vzz_1e21_V_per_m2": 2.75, "asymmetry": 0.06, "isotope": "2H", "quadrupole_coupling_size_MHz": 0.19, "highest_NQR_line_MHz": 0.145}, "H4": {"Vzz_1e21_V_per_m2": 2.51, "asymmetry": 0.03, "isotope": "2H", "quadrupole_coupling_size_MHz": 0.174, "highest_NQR_line_MHz": 0.132}, "H5": {"Vzz_1e21_V_per_m2": 2.64, "asymmetry": 0.03, "isotope": "2H", "quadrupole_coupling_size_MHz": 0.182, "highest_NQR_line_MHz": 0.138}, "Cd": {"Vzz_1e21_V_per_m2": -5.78, "asymmetry": 0.06}, "C1": {"Vzz_1e21_V_per_m2": -3.97, "asymmetry": 0.03}, "C2": {"Vzz_1e21_V_per_m2": 3.58, "asymmetry": 0.54}, "Cl1": {"Vzz_1e21_V_per_m2": 5.28, "asymmetry": 0.47, "Vzz_axis": "at 88° to the line to its nearest atom, an H", "isotope": "35Cl", "quadrupole_coupling_size_MHz": 10.4, "highest_NQR_line_MHz": 5.4}, "Cl2": {"Vzz_1e21_V_per_m2": 8.77, "asymmetry": 0.5, "Vzz_axis": "at 87° to the line to its nearest atom, an H", "isotope": "35Cl", "quadrupole_coupling_size_MHz": 17.3, "highest_NQR_line_MHz": 9.02}, "F1": {"Vzz_1e21_V_per_m2": 27.6, "asymmetry": 0.03}, "F2": {"Vzz_1e21_V_per_m2": 27.3, "asymmetry": 0.03}, "F3": {"Vzz_1e21_V_per_m2": 27.3, "asymmetry": 0.03}}}, "structure": {"cell": {"a": 24.535, "b": 7.187, "c": 7.309, "beta": 87.7}, "sites": [["N", "8f", 0.1491, 0.2249, 0.4721], ["H", "8f", 0.094, 0.2208, 0.7002], ["H", "8f", 0.103, 0.4422, 0.5934], ["H", "8f", 0.1506, 0.2569, 0.3338], ["H", "8f", 0.1519, 0.0807, 0.482], ["H", "8f", 0.1831, 0.2826, 0.5305], ["Cd", "4c", 0.25, 0.25, 0], ["C", "8f", 0.05, 0.2609, 0.4556], ["C", "8f", 0.0991, 0.2933, 0.5697], ["Cl", "8f", 0.1459, 0.2088, 0.0286], ["Cl", "8f", 0.2374, 0.442, 0.6951], ["F", "8f", 0.004, 0.2997, 0.5518], ["F", "8f", 0.0471, 0.0843, 0.3962], ["F", "8f", 0.0521, 0.3708, 0.3061]], "relaxed_in": "r²SCAN+rVV10", "starting_structure": "a measured one from the Crystallography Open Database"}, "ground_state": {"method": "r²SCAN+rVV10", "program": "dft", "energy_above_hull_meV_per_atom": 91, "magnetic_order": "none"}, "notes_on_the_results": {"notes": ["By Löwdin's projections, Cl1's p orbital along the axis of Vzz holds 1.86 electrons, and the two across it 1.91 each on average; Cl2's p orbital along the axis of Vzz holds 1.84 electrons, and the two across it 1.94 each on average. These counts move charge from anions to cations, so they compare only between sites with like neighbours, and to about 0.03 electron. In our tests an imbalance of under 0.2 electron followed the gradient poorly.", "The remaining notes are on the crystal's structure and ground state.", "Its volume ends 7% smaller than in the measured structure from which it began. The calculation leaves out thermal and zero-point expansion."]}, "run_times": {"this_property": ["r²SCAN+rVV10 single point with electric field gradients (54 atoms, 72 k-points): 22 s on 16 vCPUs (AMD EPYC).", "r²SCAN+rVV10 single point (54 atoms, 72 k-points): 37 s on 16 vCPUs (AMD EPYC).", "Together these used 16 vCPU-minutes."]}}